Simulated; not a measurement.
{"formula": "LiUO3", "space_group": "R3c", "property": "piezoelectric response", "method": {"name": "r²SCAN+U (U = 1 eV on uranium), from the Berry phases and stresses of strained cells, the Born charges and the vibrations at Γ, at 0 K, with those charges from Berry phases, and with the electronic permittivity in HSE06, in its magnetic order", "program": "dft", "known_error": "In our tests of r²SCAN on three crystals like wurtzite, d₃₃ was 2 to 20% from the measured one, and a soft crystal's coefficients, or those whose electrons' and atoms' parts largely cancel, can be much further off; none of those tests was on a magnet."}, "notes": ["Perturbation theory here doesn't take r²SCAN with spin, so the electronic permittivity, on which k² and g rest in part, is HSE06's. In our tests HSE06's electronic permittivity was 5% below the measured one in MnO, and 7 to 25% below PBEsol+U's in four oxides.", "The coefficients are the independent ones of one domain, in Voigt's notation, with x along a and y in the plane of a and b. e is for a held strain, and d for a free crystal. Both change sign in the inverted crystal.", "The values leave out spin–orbit coupling.", "The remaining notes are on the crystal's structure and ground state.", "The ground state's moments on uranium are the spins alone, without the orbital moments that spin–orbit coupling brings. The real moments on uranium, and their order, may be quite different, or they may vanish.", "In our tests on UO₂, CeO₂ and CeF₃, the gap in r²SCAN+U was about 1 to 3 eV too narrow (against the measured gaps in Chen and Kaltsoyannis, J. Phys. Chem. C 126, 11426, 2022; Lukens et al., Chemical Science, 2023; and Itoh et al., Journal of Luminescence, 2009).", "With spin–orbit coupling a gap in r²SCAN+U is usually too narrow, so it needn't be nearer the real one than the gap without.", "r²SCAN+U can choose the wrong magnetic order, or give one to a crystal that really has none."], "caution": "Some of these results are doubtful; see the notes after them.", "structure": {"cell": {"a": 5.431, "c": 15.048}, "sites": [["Li", "6a", 0, 0, 0], ["U", "6a", 0, 0, 0.2333], ["O", "18b", 0.0241, 0.3414, 0.3136]], "relaxed_in": "r²SCAN+U (U = 1 eV on uranium)", "starting_structure": "a calculated one from the Materials Project"}, "values": {"largest_longitudinal_e_C_per_m2": 3.44, "largest_longitudinal_d_pC_per_N": null, "largest_shear_d_pC_per_N": null, "size_of_hydrostatic_d_pC_per_N": null, "largest_longitudinal_g_mV_m_per_N": 35.6, "largest_thickness_coupling_k2_percent": null, "largest_shear_thickness_coupling_k2_percent": null, "largest_clamped_film_e31f_C_per_m2": null, "largest_harvesting_figure_GPa": null, "e_C_per_m2": {"e15": -0.23, "e22": -0.09, "e31": -2.88, "e33": -3.44}, "d_pC_per_N": null, "elastic_constants_GPa": {"C11": 175, "C12": 55.9, "C13": 58.0, "C33": 142, "C44": 73.6, "C14": -19.7}}, "ground_state": {"method": "r²SCAN+U", "program": "dft", "energy_above_hull_meV_per_atom": 0, "magnetic_order": "antiferromagnetic"}, "notes_on_the_results": {"notes": ["Strain coefficients, for a free crystal, as calculated but too unsure to count: d₁₅ = −2.9, d₂₂ = −0.3, d₃₁ = −8.0 and d₃₃ = −17.7 pC/N.", "The longitudinal e is largest in size along c, at −3.44 C/m². Of that, +0.08 comes from the electrons with the atoms held, and −3.52 from the atoms' shifts, to which the vibration at 83 cm⁻¹ (71% Li and 29% O, by kinetic energy) gives −3.43.", "The coupling k² of a plate's longitudinal thickness vibration is too unsure to count as a result, since a strain or a vibration is so soft that a small error in its stiffness would change it by more than a quarter. A shear thickness vibration's k² is too unsure to count as a result, since a small error in the forces would change it by more than a quarter.", "A clamped film's transverse coefficient e₃₁,f is too unsure to count as a result, since a small error in the forces would change it by more than a quarter.", "The strain coefficients d are too unsure to count one by one, since together they would change by more than a quarter with C₁₁, C₂₂, … C₆₆ each 1 GPa stiffer and the vibrations stiffer by their likely error. Most of that change comes from the vibrations, the lowest of which is at 68 cm⁻¹. So stiffened, the largest longitudinal d would be 12.4 pC/N and the largest shear coefficient would be 5.0 pC/N. A plate's largest voltage coefficient g is less sensitive, and is 35.6 mV m/N in size, with the field along c. The hydrostatic coefficient is left out. We give no slope with pressure for a crystal with uranium. The least principal strain coefficient for a field along the polar axis is too unsure to count as a result, since a small error in the forces would change it by more than a quarter.", "Those oversensitive figures came out as follows: the longitudinal k² 17.7%, the shear k² 2.3%, e₃₁,f 1.87 C/m², e₃₁,f²/ε 9.6 GPa, the largest longitudinal d 17.7 pC/N, the largest shear coefficient 7.1 pC/N and the least principal strain coefficient 8.0 pC/N.", "For comparison, the crystal was relaxed again and calculated wholly in PBEsol, with a U of 4 eV on uranium. Its volume there is 0.2% smaller. Its gap on the k-mesh is then 3.33 eV. That gives a largest longitudinal e of 3.80 C/m² and d of 20.7 pC/N, though a small error in the forces would change that d by more than a quarter. That relaxation, and any run in PBEsol with phonons or Berry phases, count in this record's times, but not in its values."]}, "run_times": {"this_property": ["r²SCAN+U finite-difference Γ-point phonons with their ground state (10 atoms, 5×5×5 k-mesh, spin-polarised): 9.7 min on 16 vCPUs (AMD EPYC).", "r²SCAN+U single point with Berry-phase polarisation, 2 runs (10 atoms, spin-polarised): 45 s (5×5×5 k-mesh) and 77 s (6×6×6 k-mesh) on 4 vCPUs (AMD EPYC).", "r²SCAN+U single point with Berry-phase polarisation, 14 runs (10 atoms, spin-polarised): from 29 s (5×5×5 k-mesh) to 51 s (6×6×6 k-mesh) on 16 vCPUs (AMD EPYC), summing to 9.8 min.", "HSE06 single point (10 atoms, 50 k-points, spin-polarised): 73 s on 16 vCPUs (AMD EPYC).", "HSE06 DFPT permittivity and Born charges with their ground state (10 atoms, 50 k-points, spin-polarised): 8.9 min on 16 vCPUs (AMD EPYC).", "PBEsol+U single point, 5 runs (10 atoms, spin-polarised): from 8 s (50 k-points, light settings) to 45 s (7×7×7 k-mesh) on 4 vCPUs (AMD EPYC), summing to 99 s.", "PBEsol+U search for the lowest filling of the orbitals, 2 runs (10 atoms, 25 k-points, spin-polarised, light settings): 5 to 6 s each on 4 vCPUs (AMD EPYC).", "PBEsol+U relaxation (10 atoms, 108 k-points, spin-polarised, 5 steps): 52 s on 4 vCPUs (AMD EPYC).", "PBEsol+U single point with band energies, 2 runs (10 atoms, 7×7×7 k-mesh, spin-polarised): 20 s (bands at 66 k-points) and 22 s (bands at 89 k-points) on 16 vCPUs (AMD EPYC).", "PBEsol+U single point with band energies (10 atoms, 7×7×7 k-mesh, bands at 19 k-points, spin-polarised): 40 s on 4 vCPUs (AMD EPYC).", "PBEsol+U DFPT Γ-point phonons, permittivity and Born charges with their ground state (10 atoms, 108 k-points, spin-polarised): 2.9 min on 16 vCPUs (AMD EPYC).", "PBEsol+U single point with Berry-phase polarisation, 5 runs (10 atoms, 5×5×5 k-mesh, spin-polarised): 25 to 62 s each on 4 vCPUs (AMD EPYC), summing to 4.3 min.", "Together these used 9.5 vCPU-hours."]}}